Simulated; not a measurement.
{"material": "CoAl(110) on NaF(001) (rock salt structure)", "family": "metal films on oxides and halides", "design": {"metal": "CoAl(110)", "substrate": "NaF(001)"}, "interface": "CoAl(110) on NaF(001) (rock salt structure)", "metal_structure": "caesium chloride", "model": "A clean film on a clean face, at 0 K. It is strained to a common cell with at least six of its atoms to a layer, and never to a smaller one or a multiple of that, even where the two lattices match, so it usually meets the face at many different sites. The work of adhesion is the work to part them, or twice the metal's surface energy if that is less. The contact angle follows from it by the Young–Dupré equation.", "method": "r²SCAN+rVV10 with PAW at 450 eV, in the DFT code. The learned potential PET-MAD searched for the face's reconstruction and the film's placing, and DFT relaxed the lowest that it found, with the ceramic's lower half held and the film's outer layers rigid. There is no dipole correction. Each material's crystal and surface energy, and an insulator's band edges, were calculated once beforehand, and aren't among this design's timed runs.", "check_against_measurements": {"summary": "The work of adhesion was compared with published wetting, mostly read at second hand (Harding 1970, Ogino 1973, Li 1992, Gladkikh 2015, and others). Nearly all is of liquid drops, whose works were divided by 0.78, the median ratio of the liquids' measured tensions to the calculated surface energies. On 46 pairs, changes were 0.73 J/m² off, against 0.84 for predicting none, but changes of substrate alone were no better than predicting none, and Fe, Co and Ni on silica came out about 1 J/m² too low. So the least change is supported only for a change of metal. A single contact angle, fitted to all pairs, does better, at 0.60. Pairs that reacted in the laboratory were left out, though some are allowed here, such as Ti on MgO. The angle was not scored, and the height and the barrier are unchecked. Three pairs that were found later, on Y₂O₃ and BaTiO₃, were missed by 0.4 to 0.6 J/m², and leave those figures nearly as they are. Only 16 of the listed crystals were compared, so the rest are unchecked, as are films of Sb, Bi and compounds.", "properties": {"work of adhesion": {"bar": "missed, with an error in a change of 0.73 J/m² where at most 0.45 was allowed, and 73% of signs right where 80% were needed", "least_change_taken_as_resolved": "0.8 J/m²"}}, "failed": {"a work of adhesion's change between two substrates": "an error in a change of 0.68 J/m², against a bar of 0.45 and 0.60 for predicting no change"}}, "warnings": ["The film is perfectly ordered, and none of its elements is let gather at a face. Its contact angle is only formal."], "work_of_adhesion_J_per_m2": 0.38, "work_to_part_J_per_m2": 0.38, "work_to_part_before_sides_relax_J_per_m2": 0.71, "work_to_part_by_PET_MAD_J_per_m2": 0.23, "given_back_as_sides_relax_J_per_m2": {"film": 0.09, "ceramic": 0.24}, "contact_angle_degrees": 149, "metal_surface_energy_J_per_m2": 2.67, "ceramic_surface_energy_mean_of_both_faces_J_per_m2": 0.44, "first_layer_above_highest_ceramic_atom_angstrom": 2.27, "first_layer_to_nearest_ceramic_atom": {"Al–F": {"least_angstrom": 1.9, "mean_angstrom": 3.1, "film_atoms": 8, "film_atoms_near_the_least": 2, "near_means_within_angstrom": 0.35}, "Al–Na": {"least_angstrom": 3.2, "mean_angstrom": 3.29, "film_atoms": 8, "film_atoms_near_the_least": 8, "near_means_within_angstrom": 0.35}, "Co–F": {"least_angstrom": 3.3, "mean_angstrom": 3.39, "film_atoms": 8, "film_atoms_near_the_least": 8, "near_means_within_angstrom": 0.35}, "Co–Na": {"least_angstrom": 3.02, "mean_angstrom": 3.36, "film_atoms": 8, "film_atoms_near_the_least": 5, "near_means_within_angstrom": 0.35}}, "in_the_top_angstrom_of_a_cell_of_the_bare_face": "1 F and 1 Na", "area_angstrom2": 94.0, "film_principal_strains": [0.0536, -0.0067], "angle_as_laid_between_film_shortest_in_plane_bond_and_face_shortest_repeat_degrees": 24.4, "k_mesh": [4, 2, 1], "electron_barrier_with_HSE06_edges_eV": 3.75, "ceramic_HSE06_gap_on_its_mesh_eV": 8.73, "barrier_range_over_the_middle_atoms_eV": 0.82, "barrier_definition": "The bulk's HSE06 conduction edge, lined up on the electrostatic potential at the slab's middle atoms, less the slab's r²SCAN+rVV10 Fermi level. The range is the span of those atoms' line-ups. That span is between single sites of a thin, relaxed slab, and isn't the mean's error. In 173 test designs the innermost atoms alone moved the mean by at most about 0.25 eV.", "bulk_HSE06_and_r2SCAN_edges_seconds_on_16_CPUs": 4, "crystals": ["CoAl is indexed in Pm-3m, with a = 2.818 Å, as DFT relaxed it. It started from the Materials Project's entry mp-284, which PET-MAD relaxed first."], "structure_relaxed_by_PET_MAD": {"cell_angstrom": [[3.232, 6.464, 0.0], [-12.928, 3.232, 0.0], [0.0, 0.0, 26.932]], "elements": ["F", "F", "F", "F", "F", "F", "F", "F", "F", "Na", "Na", "Na", "Na", "Na", "Na", "Na", "Na", "Na", "F", "F", "F", "F", "F", "F", "F", "F", "F", "Na", "Na", "Na", "Na", "Na", "Na", "Na", "Na", "Na", "F", "F", "F", "F", "F", "F", "F", "F", "F", "Na", "Na", "Na", "Na", "Na", "Na", "Na", "Na", "Na", "F", "F", "F", "F", "F", "F", "F", "F", "F", "Na", "Na", "Na", "Na", "Na", "Na", "Na", "Na", "Na", "Al", "Al", "Al", "Al", "Al", "Al", "Al", "Al", "Co", "Co", "Co", "Co", "Co", "Co", "Co", "Co", "Al", "Al", "Al", "Al", "Al", "Al", "Al", "Al", "Co", "Co", "Co", "Co", "Co", "Co", "Co", "Co", "Al", "Al", "Al", "Al", "Al", "Al", "Al", "Al", "Co", "Co", "Co", "Co", "Co", "Co", "Co", "Co", "Al", "Al", "Al", "Al", "Al", "Al", "Al", "Al", "Co", "Co", "Co", "Co", "Co", "Co", "Co", "Co"], "positions_angstrom": [[-8.078, 4.845, 5.5], [-8.078, 8.077, 5.5], [-4.846, 4.845, 5.5], [-4.846, 8.077, 5.5], [-1.614, 4.845, 5.5], [-4.846, 1.613, 5.5], [-11.31, 4.845, 5.5], [1.618, 4.845, 5.5], [-1.614, 1.613, 5.5], [-9.695, 3.228, 5.533], [-9.695, 6.46, 5.533], [-6.463, 3.228, 5.533], [-6.463, 6.46, 5.533], [-3.231, 3.228, 5.533], [-3.231, 6.46, 5.533], [-9.695, 9.692, 5.533], [0.001, 3.228, 5.533], [0.001, 6.46, 5.533], [-9.696, 3.232, 7.819], [-9.696, 6.464, 7.819], [-6.464, 3.232, 7.819], [-6.464, 6.464, 7.819], [-3.232, 3.232, 7.819], [-3.232, 6.464, 7.819], [0.0, 0.0, 7.819], [0.0, 3.232, 7.819], [0.0, 6.464, 7.819], [-8.08, 4.848, 7.819], [-8.08, 8.08, 7.819], [-4.848, 4.848, 7.819], [-4.848, 8.08, 7.819], [-1.616, 4.848, 7.819], [-4.848, 1.616, 7.819], [-11.312, 4.848, 7.819], [1.616, 4.848, 7.819], [-1.616, 1.616, 7.819], [-8.069, 4.825, 10.111], [-8.078, 8.07, 10.086], [-4.786, 4.829, 10.268], [-4.819, 8.03, 10.166], [-1.672, 4.871, 10.26], [-4.846, 1.616, 10.247], [-11.312, 4.857, 10.085], [1.611, 4.87, 10.108], [-1.639, 1.665, 10.162], [-9.704, 3.222, 10.09], [-9.694, 6.462, 10.097], [-6.479, 3.226, 10.141], [-6.48, 6.45, 10.107], [-3.229, 3.224, 10.062], [-3.233, 6.471, 10.071], [0.012, 0.006, 10.09], [0.017, 3.245, 10.104], [0.018, 6.473, 10.137], [-9.733, 3.236, 12.349], [-9.694, 6.461, 12.392], [-6.487, 3.135, 12.414], [-6.501, 6.45, 12.365], [-3.142, 3.33, 13.189], [-3.294, 6.359, 13.182], [0.047, -0.009, 12.35], [0.043, 3.25, 12.357], [0.034, 6.565, 12.419], [-8.149, 4.827, 12.402], [-8.104, 8.065, 12.356], [-5.04, 4.836, 12.595], [-4.993, 8.119, 12.488], [-1.419, 4.864, 12.581], [-4.841, 1.617, 12.62], [-11.286, 4.859, 12.35], [1.691, 4.865, 12.395], [-1.462, 1.579, 12.483], [-4.186, 11.942, 15.472], [-7.846, 8.294, 15.505], [-11.943, 7.463, 15.477], [-8.282, 11.11, 15.507], [-12.349, 10.273, 15.429], [-16.32, 9.537, 15.078], [-12.744, 13.098, 15.08], [-3.782, 9.132, 15.428], [-5.61, 7.299, 15.587], [-6.027, 10.116, 15.544], [-10.103, 9.286, 15.542], [-6.449, 12.933, 15.517], [-10.518, 12.105, 15.585], [-14.53, 11.316, 15.638], [-14.152, 8.47, 15.623], [-14.906, 14.166, 15.624], [-5.421, 5.883, 17.476], [-5.83, 8.71, 17.465], [-9.888, 7.877, 17.449], [-6.245, 11.528, 17.45], [-10.303, 10.696, 17.463], [-14.338, 9.893, 17.482], [-10.713, 13.522, 17.475], [-14.724, 12.741, 17.483], [-7.662, 6.874, 17.504], [-8.066, 9.701, 17.507], [-12.106, 8.886, 17.497], [-8.471, 12.528, 17.505], [-12.513, 11.73, 17.458], [-16.548, 10.906, 17.46], [-12.915, 14.549, 17.419], [-4.026, 10.517, 17.496], [-4.228, 11.924, 19.44], [-7.864, 8.288, 19.44], [-11.904, 7.48, 19.44], [-8.268, 11.116, 19.44], [-12.308, 10.308, 19.44], [-16.348, 9.5, 19.44], [-12.712, 13.136, 19.44], [-3.824, 9.096, 19.44], [-5.642, 7.278, 19.44], [-6.046, 10.106, 19.44], [-10.086, 9.298, 19.44], [-6.45, 12.934, 19.44], [-10.49, 12.126, 19.44], [-14.53, 11.318, 19.44], [-14.126, 8.49, 19.44], [-14.934, 14.146, 19.44], [-5.44, 5.864, 21.432], [-5.844, 8.692, 21.432], [-9.884, 7.884, 21.432], [-6.248, 11.52, 21.432], [-10.288, 10.712, 21.432], [-14.328, 9.904, 21.432], [-10.692, 13.54, 21.432], [-14.732, 12.732, 21.432], [-7.662, 6.874, 21.432], [-8.066, 9.702, 21.432], [-12.106, 8.894, 21.432], [-8.47, 12.53, 21.432], [-12.51, 11.722, 21.432], [-16.55, 10.914, 21.432], [-12.914, 14.55, 21.432], [-4.026, 10.51, 21.432]]}, "structure_relaxed_by_DFT": {"cell_angstrom": [[3.232, 6.464, 0.0], [-12.928, 3.232, 0.0], [0.0, 0.0, 26.932]], "elements": ["F", "F", "F", "F", "F", "F", "F", "F", "F", "Na", "Na", "Na", "Na", "Na", "Na", "Na", "Na", "Na", "F", "F", "F", "F", "F", "F", "F", "F", "F", "Na", "Na", "Na", "Na", "Na", "Na", "Na", "Na", "Na", "F", "F", "F", "F", "F", "F", "F", "F", "F", "Na", "Na", "Na", "Na", "Na", "Na", "Na", "Na", "Na", "F", "F", "F", "F", "F", "F", "F", "F", "F", "Na", "Na", "Na", "Na", "Na", "Na", "Na", "Na", "Na", "Al", "Al", "Al", "Al", "Al", "Al", "Al", "Al", "Co", "Co", "Co", "Co", "Co", "Co", "Co", "Co", "Al", "Al", "Al", "Al", "Al", "Al", "Al", "Al", "Co", "Co", "Co", "Co", "Co", "Co", "Co", "Co", "Al", "Al", "Al", "Al", "Al", "Al", "Al", "Al", "Co", "Co", "Co", "Co", "Co", "Co", "Co", "Co", "Al", "Al", "Al", "Al", "Al", "Al", "Al", "Al", "Co", "Co", "Co", "Co", "Co", "Co", "Co", "Co"], "positions_angstrom": [[-8.078, 4.845, 5.5], [-8.078, 8.077, 5.5], [-4.846, 4.845, 5.5], [-4.846, 8.077, 5.5], [-1.614, 4.845, 5.5], [-4.846, 1.613, 5.5], [-11.31, 4.845, 5.5], [1.618, 4.845, 5.5], [-1.614, 1.613, 5.5], [-9.695, 3.228, 5.533], [-9.695, 6.46, 5.533], [-6.463, 3.228, 5.533], [-6.463, 6.46, 5.533], [-3.231, 3.228, 5.533], [-3.231, 6.46, 5.533], [-9.695, 9.692, 5.533], [0.001, 3.228, 5.533], [0.001, 6.46, 5.533], [-9.696, 3.232, 7.819], [-9.696, 6.464, 7.819], [-6.464, 3.232, 7.819], [-6.464, 6.464, 7.819], [-3.232, 3.232, 7.819], [-3.232, 6.464, 7.819], [0.0, 0.0, 7.819], [0.0, 3.232, 7.819], [0.0, 6.464, 7.819], [-8.08, 4.848, 7.819], [-8.08, 8.08, 7.819], [-4.848, 4.848, 7.819], [-4.848, 8.08, 7.819], [-1.616, 4.848, 7.819], [-4.848, 1.616, 7.819], [-11.312, 4.848, 7.819], [1.616, 4.848, 7.819], [-1.616, 1.616, 7.819], [-8.064, 4.827, 10.07], [-8.073, 8.072, 10.05], [-4.78, 4.831, 10.232], [-4.816, 8.033, 10.138], [-1.675, 4.873, 10.231], [-4.844, 1.62, 10.216], [-11.313, 4.857, 10.05], [1.605, 4.872, 10.07], [-1.642, 1.669, 10.131], [-9.701, 3.225, 10.072], [-9.693, 6.465, 10.067], [-6.476, 3.228, 10.126], [-6.475, 6.455, 10.091], [-3.226, 3.226, 10.078], [-3.23, 6.477, 10.074], [0.01, 0.009, 10.07], [0.017, 3.244, 10.09], [0.018, 6.474, 10.124], [-9.73, 3.244, 12.271], [-9.691, 6.466, 12.274], [-6.487, 3.14, 12.338], [-6.489, 6.454, 12.287], [-3.128, 3.365, 13.195], [-3.311, 6.392, 13.236], [0.042, -0.006, 12.268], [0.04, 3.249, 12.288], [0.035, 6.57, 12.334], [-8.146, 4.84, 12.37], [-8.1, 8.073, 12.332], [-5.037, 4.834, 12.597], [-4.989, 8.126, 12.489], [-1.407, 4.877, 12.593], [-4.841, 1.626, 12.629], [-11.282, 4.859, 12.333], [1.693, 4.862, 12.369], [-1.462, 1.58, 12.482], [-4.208, 11.926, 15.499], [-7.858, 8.285, 15.519], [-11.929, 7.476, 15.499], [-8.284, 11.115, 15.519], [-12.338, 10.291, 15.46], [-16.325, 9.528, 15.128], [-12.743, 13.111, 15.103], [-3.8, 9.115, 15.462], [-5.628, 7.28, 15.606], [-6.044, 10.102, 15.576], [-10.096, 9.299, 15.575], [-6.455, 12.93, 15.57], [-10.515, 12.125, 15.602], [-14.53, 11.324, 15.647], [-14.141, 8.48, 15.629], [-14.923, 14.151, 15.628], [-5.433, 5.873, 17.49], [-5.838, 8.696, 17.486], [-9.887, 7.881, 17.477], [-6.249, 11.519, 17.477], [-10.299, 10.705, 17.485], [-14.333, 9.899, 17.498], [-10.703, 13.528, 17.491], [-14.729, 12.737, 17.499], [-7.67, 6.868, 17.521], [-8.069, 9.7, 17.52], [-12.099, 8.896, 17.516], [-8.468, 12.532, 17.52], [-12.509, 11.731, 17.482], [-16.554, 10.904, 17.478], [-12.916, 14.548, 17.44], [-4.037, 10.506, 17.518], [-4.23, 11.922, 19.457], [-7.866, 8.286, 19.457], [-11.906, 7.478, 19.457], [-8.27, 11.114, 19.457], [-12.31, 10.306, 19.457], [-16.35, 9.498, 19.457], [-12.714, 13.134, 19.457], [-3.826, 9.094, 19.457], [-5.644, 7.276, 19.457], [-6.048, 10.104, 19.457], [-10.088, 9.296, 19.457], [-6.452, 12.932, 19.457], [-10.492, 12.124, 19.457], [-14.532, 11.316, 19.457], [-14.128, 8.488, 19.457], [-14.936, 14.144, 19.457], [-5.442, 5.862, 21.449], [-5.846, 8.69, 21.449], [-9.886, 7.882, 21.449], [-6.25, 11.518, 21.449], [-10.29, 10.71, 21.449], [-14.33, 9.902, 21.449], [-10.694, 13.538, 21.449], [-14.734, 12.73, 21.449], [-7.664, 6.872, 21.449], [-8.068, 9.7, 21.449], [-12.108, 8.892, 21.449], [-8.472, 12.528, 21.449], [-12.512, 11.72, 21.449], [-16.552, 10.912, 21.449], [-12.916, 14.548, 21.449], [-4.028, 10.508, 21.449]]}, "notes_on_the_results": {"warnings": ["The ceramic's top, from which the height is taken, is at its highest F, and 0.83 Å above the bare face's. Of the atoms in its outer 1 Å, 2 of 9 F have risen by 0.79 to 0.84 Å, 4 of 9 Na have risen by 0.11 to 0.24 Å and 5 of 9 F have sunk by 0.11 to 0.13 Å. The rest have kept their heights within 0.1 Å."]}, "run_times": ["search of a film's placings with PET-MAD (136 atoms): 121 s on 16 vCPUs (AMD EPYC).", "r²SCAN+rVV10 relaxation of a slab, 5 runs (64 to 136 atoms): 36 to 781 s each on 16 vCPUs (AMD EPYC, Intel Xeon).", "r²SCAN+rVV10 levels of a slab (136 atoms): 65 s on 16 vCPUs (AMD EPYC)."]}